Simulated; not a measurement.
{"formula": "La2Ni3AuSn4", "space_group": "P-4m2", "property": "electric field gradients and quadrupole couplings", "method": {"name": "r²SCAN", "program": "our DFT code", "known_error": "These runs use's own PAW data, which differ from the ground state's."}, "notes": ["The gradients are for atoms at rest. Vzz is the tensor's principal value of largest size. A coupling is the size of eQVzz/h, for the isotope's tabulated quadrupole moment Q (Stone, IAEA, INDC(NDS)-0833, 2021). A site's number counts its element's sites in the structure's order.", "Spin–orbit coupling is left out, which can move the gradients at and beside Au and Sn. In our tests it moved some heavy elements' by next to nothing, and Bi's in Bi₂Se₃ by over half."], "caution": "Some of these results are doubtful; see the notes after them.", "values": {"sites": {"La": {"Vzz_1e21_V_per_m2": 3.36, "asymmetry": 0.3, "isotope": "139La", "quadrupole_coupling_size_MHz": 16.7, "highest_NQR_line_MHz": 3.55}, "Ni1": {"Vzz_1e21_V_per_m2": -0.09, "asymmetry": 0.0, "isotope": "61Ni", "quadrupole_coupling_size_MHz": 0.342, "highest_NQR_line_MHz": 0.171}, "Ni2": {"Vzz_1e21_V_per_m2": -1.46, "asymmetry": 0.03, "isotope": "61Ni", "quadrupole_coupling_size_MHz": 5.72, "highest_NQR_line_MHz": 2.86}, "Au": {"Vzz_1e21_V_per_m2": -6.36, "asymmetry": 0.0, "Vzz_axis": "along c", "isotope": "197Au", "quadrupole_coupling_size_MHz": 84.1, "highest_NQR_line_MHz": 42.1}, "Sn1": {"Vzz_1e21_V_per_m2": -12.7, "asymmetry": 0.0}, "Sn2": {"Vzz_1e21_V_per_m2": -12.8, "asymmetry": 0.0}, "Sn3": {"Vzz_1e21_V_per_m2": 2.74, "asymmetry": 0.95}}}, "structure": {"cell": {"a": 4.509, "c": 10.424}, "sites": [["La", "2g", 0, 0.5, 0.2475], ["Ni", "1a", 0, 0, 0], ["Ni", "2g", 0, 0.5, 0.6193], ["Au", "1b", 0.5, 0.5, 0], ["Sn", "1c", 0.5, 0.5, 0.5], ["Sn", "1d", 0, 0, 0.5], ["Sn", "2g", 0, 0.5, 0.8598]], "relaxed_in": "r²SCAN", "starting_structure": "a calculated one from the Alexandria database"}, "ground_state": {"method": "r²SCAN", "program": "our DFT code", "energy_above_hull_meV_per_atom": 23, "magnetic_order": "none"}, "notes_on_the_results": {"notes": ["By Löwdin's projections in our DFT code, Au's d orbitals hold 9.60 electrons, and dxy + dx²−y² − (dxz + dyz)/2 − dz² is +0.02, with z along the axis of Vzz. These counts move charge from anions to cations, so they compare only between sites with like neighbours, and to about 0.03 electron. A positive imbalance makes Vzz more positive, but uneven p orbitals, which aren't counted, often outweigh it.", "The gradient at Au is less sure than the known error says. Those of linear gold(I) were 11 to 38% too small, and those of square-planar gold(III) up to 1.9 mm/s off, most of all where the measured one is near zero.", "The gradient at Ni1 and Ni2 is less sure than the known error says. In our repeats of gradients over 0.3 × 10²¹ V/m² that passed our other checks, our DFT code's and VASP's sizes differed by over a quarter at 17 of 48 sites of Ni, against 4% of the sites of most other elements.", "At La, Ni1, Ni2, Sn1, Sn2 and Sn3, a coarser mesh of k-points may change the gradient by up to a quarter, or by 0.04 × 10²¹ V/m² where it is small.", "Where the asymmetry is near 1, Vzz's sign and axis say little."]}, "run_times": {"this_property": ["Our DFT code, r²SCAN single point with electric field gradients (10 atoms, 1,960 k-points): 2.5 min on 4 vCPUs (Intel Xeon).", "Our DFT code, r²SCAN single point with electric field gradients on a coarser k-mesh as a check (10 atoms, 864 k-points): 92 s on 4 vCPUs (Intel Xeon).", "Our DFT code, r²SCAN single point (10 atoms, 432 k-points): 57 s on 4 vCPUs (AMD EPYC).", "Together these used 20 vCPU-minutes."]}}